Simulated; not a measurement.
{"formula": "CuF2", "space_group": "Pnma", "property": "orbital make-up of the electronic states", "method": {"name": "r²SCAN+U (U = 3 eV on Cu), with Löwdin's projections of the states", "program": "our DFT code", "known_error": "In our tests on eleven compounds of Cr to Ni, VASP's U, which acts on other orbitals than our DFT code's, gave the d states 1 to 9 points more of the valence edge, in one made the lowest empty state another band's, and moved the d states' centre up by up to 0.4 eV and the anion's p down by up to 0.6 in the five where those were compared, while another choice of orbitals often changes a share by 10 to 60% of itself."}, "notes": ["Our DFT code projects the states on free atoms' orbitals, made orthogonal by Löwdin's method, and our own script averages over energy, so counts and shares are approximate.", "A shell's centre is the mean energy of the middle 80% of its filled states, over all its element's atoms, and its marks are the means around their 10% and 90% points. Its count includes its share of the bonds, so a formally empty shell has one too.", "What a shell has below the lowest energy that is counted, as in the 2s bands of N, O and F, is left out, so its count can be short.", "Energies are from the valence-band top, and states are counted down to −12 eV. A shell may have gaps between its marks, so its centre is a mean and needn't be a level. Weight in a distant band can pull a mark far out, and the centre too.", "The U lowers the filled states of the shell that it acts on and raises the empty ones, so these figures depend on its size.", "The shares of the highest filled and the lowest empty state are means over any states that are degenerate with them. Those within 0.3 eV can differ, since a flatter band nearby can outweigh that state.", "The rest of the states lies in shells that aren't named, such as most elements' outer s, or in no orbital, as between the atoms. Most metals' empty p shells aren't projected on, so their neighbours' counts and shares take in part of that weight.", "The remaining notes are on the crystal's structure and ground state.", "In our tests on five chlorides and bromides, the gap in r²SCAN with a U was up to 1.5 eV too narrow. We have tested no fluoride, whose gap may be several eV too narrow.", "r²SCAN+U can choose the wrong magnetic order, or give one to a crystal that really has none."], "caution": "The crystal's structure or ground state is in some doubt; see the notes after the results.", "structure": {"cell": {"a": 9.432, "b": 3.283, "c": 4.54}, "sites": [["Cu", "4c", 0.1317, 0.25, 0.0718], ["F", "4c", 0.2603, 0.25, 0.3847], ["F", "4c", 0.49, 0.25, 0.7233]], "relaxed_in": "r²SCAN+U (U = 3 eV on Cu)", "starting_structure": "a calculated one from the Open Quantum Materials Database"}, "values": {"filled_shells": {"Cu 3d": {"electrons_per_atom": 9.1, "centre_eV": -3.01, "lower_mark_eV": -5.5, "upper_mark_eV": -1.0}, "F 2p": {"electrons_per_atom": 5.7, "centre_eV": -3.26, "lower_mark_eV": -5.4, "upper_mark_eV": -1.2}}, "shares_within_0.3_eV_of_the_valence_band_top_percent": {"Cu 3d": 56, "F 2p": 43, "the rest": 1}, "shares_within_0.3_eV_of_the_conduction_band_bottom_percent": {"Cu 3d": 79, "F 2p": 16, "the rest": 5}, "shares_of_the_highest_filled_state_percent": {"Cu 3d": 54, "F 2p": 45, "the rest": 1}, "shares_of_the_lowest_empty_state_percent": {"Cu 3d": 82, "F 2p": 12, "the rest": 7}}, "ground_state": {"method": "r²SCAN+U", "program": "our DFT code", "energy_above_hull_meV_per_atom": 54, "magnetic_order": "antiferromagnetic"}, "notes_on_the_results": {"notes": ["The remaining notes are on the crystal's structure and ground state.", "The crystal lies 54 meV per atom above another structure of this formula, a measured one (COD 1533167) in space group P2_1/c.", "The electrons with a U may settle in several states, and this is the lowest that a search found in this cell."]}, "run_times": {"this_property": ["Our DFT code, r²SCAN+U single point with density of states (12 atoms, 144 k-points, 1,224-point k-mesh for the density of states, spin-polarised): 2.1 min on 16 vCPUs (Intel Xeon)."]}}